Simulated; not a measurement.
{"formula": "C12H30N8O6Pt", "space_group": "P-1", "property": "Bader charges", "method": {"name": "r²SCAN+rVV10, with Bader's analysis of the density", "program": "our DFT code", "known_error": "In our tests on over 100 crystals, our DFT code's and VASP's mean charges of an element differed by 0.01 e in the median, and by about 0.3 e at most, in perchlorates, where our DFT code's match a calculation with all the electrons."}, "notes": ["Sites are numbered by element in the order of the structure's list, and are given only where an element's atoms differ by 0.05 e or more.", "A Bader charge is not an oxidation state: in a salt it's usually smaller, and in an alloy it also counts how the atoms share the space.", "Our own script averages the atoms' charges, and gives any maximum of the density on a bond between two like atoms of a non-metal or metalloid to those atoms.", "The values leave out spin–orbit coupling.", "The remaining notes are on the crystal's structure and ground state.", "In a crystal of molecules, the gap in r²SCAN+rVV10 was typically 35 to 45% narrower than by G₀W₀ in our tests."], "values": {"mean_charges_e": {"Pt": 0.77, "C": 0.68, "O": -1.27, "N": -1.24, "H": 0.29}, "charges_of_unlike_sites_e": {"C1": 1.17, "C2": 1.89, "C3": 0.01, "C4": 0.37, "C5": 0.33, "C6": 0.29, "N1": -1.24, "N2": -1.33, "N3": -1.07, "N4": -1.32, "H1": 0.62, "H2": 0.43, "H3": 0.05, "H4": 0.62, "H5": 0.46, "H6": 0.06, "H7": 0.02, "H8": 0.07, "H9": 0.45, "H10": 0.15, "H11": 0.05, "H12": 0.09, "H13": 0.63, "H14": 0.6, "H15": 0.01}, "mean_basin_volumes_Å3": {"Pt": 22.4, "C": 8.5, "O": 17.5, "N": 12.5, "H": 4.3}}, "structure": {"cell": {"a": 6.9, "b": 7.515, "c": 9.04, "alpha": 86.6, "beta": 86.17, "gamma": 86.08}, "sites": [["Pt", "1a", 0, 0, 0], ["C", "2i", 0.1447, 0.1231, 0.2814], ["C", "2i", 0.1619, 0.4311, 0.2998], ["C", "2i", 0.2165, 0.0913, 0.4269], ["C", "2i", 0.2567, 0.2326, 0.5025], ["C", "2i", 0.2631, 0.5573, 0.5247], ["C", "2i", 0.3444, 0.847, 0.808], ["O", "2i", 0.1372, 0.5907, 0.2493], ["O", "2i", 0.1871, 0.4247, 0.925], ["O", "2i", 0.4936, 0.7439, 0.1997], ["N", "2i", 0.0952, 0.9917, 0.205], ["N", "2i", 0.125, 0.2936, 0.2219], ["N", "2i", 0.2286, 0.8178, 0.9496], ["N", "2i", 0.2293, 0.4031, 0.4418], ["H", "2i", 0.0724, 0.4101, 0.8698], ["H", "2i", 0.1163, 0.8689, 0.2569], ["H", "2i", 0.1344, 0.6497, 0.5265], ["H", "2i", 0.1579, 0.3673, 0.0247], ["H", "2i", 0.1803, 0.6915, 0.952], ["H", "2i", 0.2388, 0.9567, 0.4745], ["H", "2i", 0.2489, 0.8508, 0.7167], ["H", "2i", 0.2941, 0.5112, 0.6375], ["H", "2i", 0.3215, 0.8161, 0.0335], ["H", "2i", 0.3128, 0.2202, 0.6122], ["H", "2i", 0.3845, 0.6287, 0.4727], ["H", "2i", 0.4136, 0.973, 0.8068], ["H", "2i", 0.3956, 0.3245, 0.8495], ["H", "2i", 0.3853, 0.6674, 0.2166], ["H", "2i", 0.4564, 0.7378, 0.7948]], "relaxed_in": "r²SCAN+rVV10", "starting_structure": "a measured one from the Crystallography Open Database"}, "ground_state": {"method": "r²SCAN+rVV10", "program": "our DFT code", "energy_above_hull_meV_per_atom": 111, "magnetic_order": "none"}, "notes_on_the_results": {"notes": ["The remaining notes are on the crystal's structure and ground state.", "Its volume ends 5% smaller than in the measured structure from which it began. The calculation leaves out thermal and zero-point expansion."]}, "run_times": {"this_property": ["Our DFT code, r²SCAN+rVV10 single point with Bader charges (57 atoms, 90 k-points): 40 s on 16 vCPUs (AMD EPYC)."]}}